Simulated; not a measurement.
{"formula": "KAg2PS4", "space_group": "I-42m", "property": "each d shell's own U and V, and the gap and moments with them", "method": {"name": "linear response for U and V in r²SCAN, starting from the crystal as relaxed in r²SCAN", "program": "dft", "settings": {"element": "Ag"}, "run_in": "r²SCAN+U+V", "as_run": ["Linear response in the DFT code, in r²SCAN, gives this crystal no U. Ag has a full d shell, with every orbital at least 98% filled, and a full shell barely responds to a shift of its levels, so that a U from it would mean nothing."], "in_general": "U, the repulsion within a d shell, and V, that with the ligands' p shells, come from their occupations' response to shifted levels, self-consistently in r²SCAN, on the ground state's structure and magnetic order. A U belongs to its functional and orbitals, here the 2+ ions'. Gaps missed measured ones by 0.4 eV on average in chlorides, bromides and chalcogenides, and 1 in oxides. MnF₂'s is over 3 eV too narrow. The DFT code calculates the states, their responses and each U and V. Our own scripts take means, gaps and orbitals' shares from its outputs, and the middle of any V that it gives only as a range."}, "structure": {"cell": {"a": 6.632, "c": 8.247}, "sites": [["K", "2a", 0, 0, 0], ["Ag", "4d", 0, 0.5, 0.25], ["P", "2b", 0, 0, 0.5], ["S", "8i", 0.1813, 0.1813, 0.3601]], "relaxed_in": "r²SCAN", "starting_structure": "a measured one from the Crystallography Open Database"}, "values": {"mean_U_by_linear_response_in_r²SCAN_in_eV": null, "mean_V_to_the_ligands_by_linear_response_in_r²SCAN_in_eV": null, "band_gap_by_r²SCAN+U+V_in_eV": null, "band_gap_by_r²SCAN+U_with_its_own_U_and_no_V_in_eV": null, "largest_moment_of_an_atom_by_r²SCAN+U+V_in_μB": null}, "notes_on_the_results": {"notes": ["Linear response in the DFT code, in r²SCAN, gives this crystal no U. Ag has a full d shell, with every orbital at least 98% filled, and a full shell barely responds to a shift of its levels, so that a U from it would mean nothing."]}, "run_times": {"this_calculation": ["r²SCAN+U+V ground state (8 atoms, 2×2×2 k-mesh): 2 s on 4 vCPUs (AMD EPYC)."]}}